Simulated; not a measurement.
{"formula": "Bi3Ru3O11", "space_group": "Pn-3", "property": "a calculation that gave no result", "of": {"calculation": "magnetocrystalline anisotropy", "settings": {"functional": "r2SCAN", "self-consistent": false}}, "method": {"name": "magnetocrystalline anisotropy, for the crystal as relaxed in r²SCAN", "program": "dft"}, "notes": ["The remaining notes are on the crystal's structure and ground state.", "Without a U, r²SCAN can turn an insulating oxide or halide with moments into a metal.", "The magnetic orders were compared without spin–orbit coupling, which is strong on Ru, and can change which is lowest.", "r²SCAN can give a metal moments that are too large, or that the real one lacks, and can choose the wrong order."], "caution": "The crystal's structure or ground state is in some doubt; see the notes after the results.", "structure": {"origin_choice": 2, "cell": {"a": 9.312}, "sites": [["Bi", "4b", 0, 0, 0], ["Bi", "8e", 0.3837, 0.3837, 0.3837], ["Ru", "12g", 0.113, 0.75, 0.25], ["O", "8e", 0.1475, 0.1475, 0.1475], ["O", "12f", 0.59, 0.25, 0.25], ["O", "24h", 0.0364, 0.1002, 0.7561]], "relaxed_in": "r²SCAN", "starting_structure": "a measured one from the Crystallography Open Database"}, "ground_state": {"method": "r²SCAN", "program": "dft", "energy_above_hull_meV_per_atom": 0, "magnetic_order": "ferrimagnetic", "kind_of_order_is_decided_in_this_method": false}, "notes_on_the_results": {"notes": ["The anisotropy is not settled, since the spins' response to spin–orbit coupling could not be solved.", "The remaining notes are on the crystal's structure and ground state.", "One compound that might be among its lowest competing phases, Bi₁₅Ru₁₆O₅₅ (from the Materials Project, space group Cm, with 172 atoms in its primitive cell), went uncalculated, so the energy above the hull may be too low.", "The magnetic order is undecided, since the lowest states are too close to rank with confidence.", "In its magnetic order, a distortion shifts atoms by up to 0.03 Å, which is averaged out in the structure that is given."]}, "run_times": {"this_calculation": ["r²SCAN single point with force-theorem magnetic anisotropy, stopped by an error (68 atoms, 54 k-points, spin-polarised): 5.8 min on 16 vCPUs (AMD EPYC)."]}}